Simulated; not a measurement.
{"formula": "ZnSnAs2", "space_group": "I-42d", "property": "the elastic constants, and the bulk, shear and Young's moduli", "method": {"name": "small strains, starting from the crystal as relaxed in PBE", "program": "our DFT code", "run_in": "PBE", "as_run": ["Our DFT code strained the relaxed crystal, in PBE."], "in_general": "The cell is strained slightly along each independent direction, its atoms are relaxed, and the elastic constants are read from the stresses, in the ground state's own method and magnetic order. The moduli are Hill's means for a dense polycrystal at 0 K. They say how a perfect crystal gives at first, and nothing of when it yields or breaks. Our DFT code, VASP or ABINIT gives the forces and stresses, and our own scripts fit the constants to them. Outside our DFT code they also relax the atoms, and they correct VASP's stress for its cutoff."}, "notes": ["Our DFT code strained the relaxed crystal, in PBE."], "structure": {"cell": {"a": 5.938, "c": 11.919}, "sites": [["Zn", "4a", 0, 0, 0], ["Sn", "4b", 0, 0, 0.5], ["As", "8d", 0.2262, 0.25, 0.125]], "relaxed_in": "PBE", "starting_structure": "a measured one from the Crystallography Open Database"}, "values": {"bulk_modulus_in_GPa": 53, "shear_modulus_in_GPa": 31, "Young's_modulus_in_GPa": 77}, "notes_on_the_results": {"notes": ["Elastic constants in GPa (atoms relaxed under strains of about 2%, x along a and y in the plane of a and b): C₁₁ = 79.7, C₁₂ = 39.7, C₁₃ = 39.4, C₃₃ = 81.8, C₄₄ = 40.0, C₆₆ = 40.0.", "A polycrystal, by Hill's mean: bulk modulus 53.1 GPa, shear modulus 30.5 GPa, Young's modulus 76.9 GPa, Poisson's ratio 0.26."]}, "run_times": {"this_calculation": ["Our DFT code, PBE relaxation in a fixed cell for the elastic constants, 4 runs (8 atoms, 12×12×12 k-mesh, 6 steps): 66 s to 6.4 min each on 16 vCPUs, summing to 15 min."]}}